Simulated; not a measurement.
{"material": "amorphous SiO₂/largely crystalline HfO₂ with an oxide layer of 75% Nb and 25% Sr", "family": "dipole layers between amorphous silica and largely crystalline hafnia", "design": {"dopant": "Sr", "codopant": "Nb", "share": 75}, "added_cations_1e14_per_cm2": {"Nb": 5.44, "Sr": 1.81}, "method": "Learned potentials made this structure. NEP89 quenched the two films, and PET-MAD relaxed them, and then, with every mass set to 25 u, melted the middle of the stack at 5000 K, held it at 3200 K for 4.5 ps, cooled it to 1400 K in 9 ps and then to 100 K, and relaxed it. r²SCAN at 500 eV (PAW, Γ point, dipole correction) then relaxed it for up to 12 steps, towards 0.12 eV/Å. Atoms tagged 0 stayed where the potentials put them, and those tagged 2 moved as one body. The undoped stacks' and crystalline oxides' values were calculated beforehand in the DFT code, with the same PAW files. A threshold shift is the vacuum step of a blank, which is the same stack with a layer of HfO₂, less this stack's.", "check_against_measurements": "This method missed its check: for six elements, differences between mean shifts were 0.32 V off, where 0.25 was allowed and predicting no change gives 0.44. That supports a large change's direction, and not its size. The other quantities are unchecked. No measured shift was compared for Nb. Measured with Sr alone, in other stacks: the most negative of five caps of unknown dose (Kirsch et al., Applied Physics Letters, 2008), whose shifts were 0.25 to 0.6 V in size (Sivasubramani et al., VLSI Symposium 2007).", "limits": "There is no silicon channel, gate metal or fixed charge, and the layer was put at the interface by hand. The potentials have no explicit long-range electrostatics. PET-MAD's energies favour large dipoles more than r²SCAN's do, so it probably exaggerates differences between layers. The slab's free faces can set its gap. The melt's height is fixed by an assumed volume for each oxide, which the added thickness mostly repeats.", "note": "This is one small glass. Its step scatters from glass to glass by 0.6 to 1.2 V, depending on the layer, so only the mean of many is a prediction. A state's shares are as the DFT code divides it among the atoms, and another division would give other shares.", "zero_of_the_shifts": "The blank only adds HfO₂ to HfO₂, which should shift nothing, yet its vacuum step lies 0.26 ± 0.05 V from that of the stack with no layer, for an unknown cause. So the zero of these shifts is unsure by about that much, and those from the blank were mostly more negative than the measured ones.", "threshold_shift_of_all_cells_V": {"mean": -0.516, "standard_error": 0.071, "cells": 128, "mean_from_the_stack_with_no_layer": -0.252}, "r2SCAN": {"vacuum_step_hafnia_less_silica_eV": -1.87, "slab_gap_eV": 2.685, "highest_filled_state_shares": {"O": 0.96, "Si": 0.03, "Hf": 0.0, "Nb": 0.01, "Sr": 0.0}, "lowest_empty_state_shares": {"O": 0.31, "Si": 0.0, "Hf": 0.05, "Nb": 0.64, "Sr": 0.0}, "threshold_shift_V": 0.455, "largest_force_left_eV_per_angstrom": 0.58, "dopants": {"Nb": {"effective_coordination_number": 4.29, "oxygen_bond_angstrom": 1.884, "share_of_its_oxygens_on_Si": 0.22, "share_of_its_oxygens_on_Hf": 0.43}, "Sr": {"effective_coordination_number": 5.19, "oxygen_bond_angstrom": 2.536, "share_of_its_oxygens_on_Si": 0.27, "share_of_its_oxygens_on_Hf": 0.45}}, "Si_O_Si_bridges": 44, "oxygens_on_one_Si": 8, "O_O_bonds": 0}, "structure_from_the_learned_potentials": {"cell_angstrom": [10.5, 10.5, 30.0], "elements": "O O O O O Si Si O Si Si Si O Si Si O O O Si O Si Si O O Si Si Si O O O O O Si O O O O O O O O Si O O O Si O O O O O O O O Si O O O Si Si O Si Si Si O Si O Si O O O O O Hf O O O Hf O Hf O O O O O O O Hf O O O Hf Hf O O O O Hf O O O O O O Hf Hf O Hf O Hf O O Hf O O Hf Hf O O Hf O Hf O Hf O Hf O Hf O O Hf O Hf O O Hf O O O O O O O Hf Hf O Nb O O O O Nb O O Sr Nb O Nb O O O O Nb O Nb O O O Sr O", "tags": "1010110000001111001011010011000100110011101000010101110010110100101101102112222212121122122122212121111111122221112221122112111222121212212112111111111111111111111111111", "positions_angstrom": [[4.737, 9.191, 12.233], [6.463, 9.793, 5.413], [0.716, 4.609, 12.369], [7.145, 3.904, 5.794], [9.02, 3.487, 13.039], [9.412, 0.818, 9.193], [5.062, 9.721, 6.251], [4.737, 3.018, 6.337], [2.286, 0.317, 6.331], [1.471, 7.931, 7.6], [6.609, 5.971, 8.686], [3.157, 4.156, 8.067], [2.185, 5.176, 12.046], [9.353, 7.645, 12.575], [1.234, 8.092, 9.186], [6.116, 5.223, 12.627], [5.326, 6.929, 8.312], [5.747, 4.28, 6.529], [1.609, 9.05, 11.549], [3.699, 2.698, 7.527], [5.494, 10.297, 11.326], [4.811, 3.71, 10.78], [3.79, 0.089, 5.695], [6.21, 4.427, 11.235], [8.681, 3.822, 6.362], [6.807, 9.943, 8.681], [6.132, 9.448, 10.074], [10.22, 10.16, 9.96], [4.597, 8.189, 6.142], [6.177, 4.528, 8.08], [0.676, 4.201, 8.706], [4.1, 2.344, 10.267], [8.748, 3.639, 7.982], [8.982, 10.395, 5.474], [2.3, 6.669, 12.641], [6.702, 5.664, 10.249], [1.889, 9.407, 7.043], [8.011, 6.479, 7.966], [9.781, 2.214, 9.912], [7.792, 0.655, 9.192], [2.157, 4.132, 9.356], [4.516, 2.015, 8.746], [2.026, 8.648, 17.375], [9.978, 0.842, 7.69], [9.97, 1.032, 6.074], [5.452, 10.163, 7.79], [8.366, 7.775, 5.651], [2.5, 2.75, 10.189], [2.732, 6.909, 7.348], [6.648, 0.541, 12.124], [0.962, 0.732, 5.467], [9.839, 7.851, 11.045], [1.775, 1.301, 13.629], [0.477, 8.821, 10.394], [9.45, 2.54, 5.715], [2.49, 1.681, 7.204], [0.187, 8.15, 13.491], [7.912, 9.303, 5.992], [1.75, 8.152, 12.889], [4.367, 0.958, 11.041], [9.066, 6.73, 6.706], [9.626, 4.642, 12.15], [4.341, 6.862, 7.002], [4.889, 5.607, 6.097], [4.432, 8.962, 13.79], [9.337, 5.275, 6.024], [9.726, 3.706, 9.28], [2.772, 8.808, 13.968], [0.046, 7.358, 7.036], [2.393, 5.314, 10.443], [9.368, 4.67, 10.536], [7.828, 9.237, 7.626], [9.554, 9.414, 23.047], [9.136, 0.837, 12.954], [4.038, 5.783, 20.999], [0.166, 0.664, 22.767], [6.885, 7.663, 24.138], [5.734, 2.414, 24.577], [4.294, 2.412, 23.057], [2.926, 9.405, 24.519], [9.39, 9.475, 20.92], [0.481, 5.914, 24.583], [1.065, 0.719, 18.804], [5.734, 5.917, 24.577], [5.662, 2.012, 17.161], [4.036, 2.268, 15.062], [6.886, 4.164, 24.143], [2.924, 5.908, 24.531], [4.291, 7.6, 19.148], [0.167, 4.162, 22.77], [9.551, 2.414, 23.05], [5.273, 9.573, 19.312], [2.888, 0.662, 22.572], [5.414, 4.162, 22.761], [2.925, 2.404, 24.536], [6.672, 2.308, 14.258], [9.552, 5.914, 23.046], [3.918, 2.349, 20.889], [0.482, 2.411, 24.587], [5.865, 5.874, 17.487], [9.398, 5.886, 20.951], [8.03, 7.546, 18.228], [1.67, 5.907, 20.149], [4.997, 2.378, 19.03], [7.865, 5.82, 16.945], [7.301, 5.154, 15.196], [2.735, 7.536, 20.487], [5.415, 7.66, 22.752], [4.297, 5.91, 23.056], [2.891, 7.65, 22.571], [8.173, 2.417, 24.515], [8.586, 7.635, 20.206], [6.218, 3.783, 19.823], [1.684, 9.251, 20.18], [1.634, 7.659, 24.156], [1.632, 4.159, 24.163], [8.142, 4.164, 22.558], [6.962, 6.198, 20.306], [5.31, 5.646, 19.335], [8.141, 0.668, 22.558], [6.882, 0.664, 24.14], [6.233, 0.953, 19.8], [2.588, 0.598, 20.453], [8.173, 9.414, 24.508], [8.084, 4.446, 20.346], [8.519, 4.497, 18.441], [8.036, 0.441, 20.473], [2.889, 4.151, 22.579], [0.483, 9.411, 24.584], [4.298, 9.41, 23.049], [7.656, 7.587, 15.662], [1.634, 0.66, 24.158], [9.807, 9.581, 16.954], [0.17, 7.664, 22.762], [6.895, 6.551, 13.89], [5.734, 9.414, 24.57], [8.174, 5.918, 24.51], [4.038, 9.49, 20.983], [8.144, 7.662, 22.555], [7.042, 9.138, 20.166], [3.79, 4.112, 18.908], [5.412, 0.664, 22.755], [2.568, 4.196, 20.502], [7.771, 9.061, 16.858], [9.164, 2.508, 20.801], [10.445, 2.176, 19.25], [2.319, 5.795, 16.695], [3.1, 4.142, 12.897], [5.136, 7.585, 14.293], [7.453, 0.244, 15.731], [2.56, 2.786, 14.174], [0.69, 3.614, 18.292], [10.358, 7.734, 19.085], [10.45, 10.491, 14.632], [0.89, 4.767, 16.714], [1.353, 2.422, 20.614], [5.846, 1.191, 15.501], [5.835, 9.294, 17.446], [7.95, 8.185, 13.059], [3.838, 0.597, 18.895], [4.837, 10.182, 14.771], [0.628, 9.189, 18.308], [7.202, 3.138, 11.235], [7.789, 1.989, 12.724], [1.209, 3.464, 15.38], [8.99, 1.039, 18.79], [9.061, 6.039, 12.802], [4.087, 7.484, 16.585], [9.925, 5.753, 16.346]]}, "structure_after_r2SCAN": {"cell_angstrom": [10.5, 10.5, 30.0], "elements": "O O O O O Si Si O Si Si Si O Si Si O O O Si O Si Si O O Si Si Si O O O O O Si O O O O O O O O Si O O O Si O O O O O O O O Si O O O Si Si O Si Si Si O Si O Si O O O O O Hf O O O Hf O Hf O O O O O O O Hf O O O Hf Hf O O O O Hf O O O O O O Hf Hf O Hf O Hf O O Hf O O Hf Hf O O Hf O Hf O Hf O Hf O Hf O O Hf O Hf O O Hf O O O O O O O Hf Hf O Nb O O O O Nb O O Sr Nb O Nb O O O O Nb O Nb O O O Sr O", "tags": "1010110000001111001011010011000100110011101000010101110010110100101101102112222212121122122122212121111111122221112221122112111222121212212112111111111111111111111111111", "positions_angstrom": [[4.933, 9.45, 12.412], [6.463, 9.793, 5.413], [0.722, 5.019, 12.327], [7.145, 3.904, 5.794], [9.42, 3.341, 13.018], [9.36, 0.827, 9.169], [5.062, 9.721, 6.251], [4.737, 3.018, 6.337], [2.286, 0.317, 6.331], [1.471, 7.931, 7.6], [6.609, 5.971, 8.686], [3.157, 4.156, 8.067], [2.244, 5.34, 11.964], [9.37, 7.544, 12.637], [1.183, 8.117, 9.186], [5.924, 5.577, 12.657], [5.326, 6.929, 8.312], [5.747, 4.28, 6.529], [1.511, 9.139, 11.534], [3.699, 2.698, 7.527], [5.695, 10.46, 11.391], [4.897, 3.829, 10.742], [3.79, 0.089, 5.695], [6.198, 4.623, 11.371], [8.681, 3.822, 6.362], [6.807, 9.943, 8.681], [6.185, 9.521, 10.128], [10.058, 10.117, 9.971], [4.597, 8.189, 6.142], [6.177, 4.528, 8.08], [0.676, 4.201, 8.706], [4.196, 2.448, 10.274], [8.748, 3.639, 7.982], [8.982, 10.395, 5.474], [2.559, 6.833, 12.516], [6.743, 5.727, 10.258], [1.889, 9.407, 7.043], [8.011, 6.479, 7.966], [9.773, 2.2, 9.908], [7.742, 0.729, 9.102], [2.166, 4.148, 9.348], [4.516, 2.015, 8.746], [1.78, 9.103, 17.304], [9.978, 0.842, 7.69], [9.97, 1.032, 6.074], [5.452, 10.163, 7.79], [8.366, 7.775, 5.651], [2.57, 2.807, 10.22], [2.732, 6.909, 7.348], [6.964, 0.668, 12.062], [0.962, 0.732, 5.467], [9.817, 7.806, 11.098], [1.564, 1.652, 14.076], [0.386, 8.814, 10.387], [9.45, 2.54, 5.715], [2.49, 1.681, 7.204], [0.274, 7.978, 13.494], [7.912, 9.303, 5.992], [1.789, 8.203, 12.822], [4.575, 1.127, 11.121], [9.066, 6.73, 6.706], [9.659, 4.652, 12.128], [4.341, 6.862, 7.002], [4.889, 5.607, 6.097], [4.392, 9.198, 13.902], [9.337, 5.275, 6.024], [9.731, 3.694, 9.272], [2.714, 9.01, 13.904], [0.046, 7.358, 7.036], [2.419, 5.39, 10.357], [9.383, 4.651, 10.524], [7.828, 9.237, 7.626], [9.352, 9.624, 23.278], [9.071, 0.856, 13.716], [3.871, 5.998, 21.222], [-0.035, 0.874, 22.999], [6.684, 7.874, 24.369], [5.532, 2.624, 24.808], [4.093, 2.622, 23.289], [2.724, 9.616, 24.751], [9.222, 9.687, 21.143], [0.28, 6.125, 24.814], [0.863, 0.922, 19.046], [5.533, 6.128, 24.808], [5.413, 2.243, 17.353], [4.001, 2.6, 15.103], [6.684, 4.375, 24.374], [2.723, 6.119, 24.762], [4.082, 7.808, 19.374], [-0.034, 4.372, 23.002], [9.349, 2.624, 23.281], [5.099, 9.777, 19.566], [2.687, 0.873, 22.804], [5.212, 4.372, 22.993], [2.724, 2.615, 24.767], [6.662, 2.453, 14.421], [9.351, 6.124, 23.277], [3.735, 2.554, 21.121], [0.28, 2.622, 24.818], [5.705, 6.09, 17.684], [9.206, 6.11, 21.175], [7.884, 7.731, 18.428], [1.466, 6.075, 20.462], [4.827, 2.585, 19.247], [7.708, 6.029, 17.114], [7.205, 5.362, 15.328], [2.538, 7.708, 20.717], [5.214, 7.87, 22.983], [4.095, 6.12, 23.288], [2.69, 7.86, 22.803], [7.971, 2.628, 24.746], [8.44, 7.845, 20.388], [6.04, 4.003, 20.035], [1.566, 9.436, 20.301], [1.432, 7.87, 24.388], [1.431, 4.369, 24.394], [7.94, 4.374, 22.79], [6.782, 6.421, 20.495], [5.13, 5.867, 19.524], [7.94, 0.878, 22.789], [6.681, 0.875, 24.372], [6.064, 1.162, 20.031], [2.4, 0.81, 20.665], [7.971, 9.625, 24.739], [7.895, 4.665, 20.556], [8.35, 4.714, 18.662], [7.87, 0.658, 20.697], [2.688, 4.362, 22.81], [0.281, 9.622, 24.816], [4.097, 9.621, 23.28], [7.447, 7.808, 15.854], [1.433, 0.87, 24.39], [9.583, 9.81, 17.181], [-0.032, 7.875, 22.994], [6.776, 6.752, 14.022], [5.532, 9.624, 24.802], [7.972, 6.128, 24.741], [3.852, 9.705, 21.222], [7.942, 7.872, 22.787], [6.892, 9.351, 20.36], [3.62, 4.31, 19.128], [5.21, 0.874, 22.987], [2.424, 4.391, 20.744], [7.569, 9.252, 17.079], [8.982, 2.72, 21.014], [10.234, 2.408, 19.411], [2.077, 6.276, 17.421], [3.066, 4.216, 12.787], [5.026, 7.817, 14.476], [7.157, 0.449, 16.058], [2.49, 3.144, 14.288], [0.458, 3.706, 18.269], [10.228, 7.959, 19.249], [10.77, 10.268, 14.922], [0.792, 5.164, 16.99], [1.162, 2.683, 20.76], [5.667, 1.459, 15.673], [5.623, 9.425, 17.714], [8.05, 8.198, 13.234], [3.66, 0.807, 19.131], [4.66, 10.422, 14.938], [0.462, 9.441, 18.462], [7.232, 3.441, 11.696], [7.91, 2.054, 13.042], [1.484, 4.282, 15.464], [8.803, 1.244, 18.999], [8.93, 5.965, 12.8], [3.932, 7.778, 16.794], [9.776, 6.062, 16.586]]}, "run_times": ["melt and quench of 2 cells with the learned potential PET-MAD, 64 runs (169 atoms): 2,205 to 4,944 s each on 4 vCPUs (AMD EPYC, Intel Xeon).", "r²SCAN relaxation, 128 runs (169 atoms): 111 to 1,099 s each on 16 vCPUs (AMD EPYC, Intel Xeon).", "HSE06 single point, 4 runs (169 atoms): 455 to 618 s each on 16 vCPUs (AMD EPYC)."]}